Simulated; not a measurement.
{"formula": "MnRh3Zn4", "space_group": "P4/mmm", "property": "optical response and colour of a metal", "method": {"name": "r²SCAN", "program": "dft", "known_error": "In our tests on 21 metals, its reflectance near 633 nm missed the measured one by 4 percentage points in the median, but by 19 to 28 in copper, TiN and AuAl₂, and in an earlier test by 38 in VN."}, "notes": ["The spectrum is that of independent particles, without local fields or spin–orbit coupling. The free electrons' damping isn't calculated, but taken as 0.1 eV. The transitions between bands are smeared by 0.1 eV, and their lifetimes, which would smooth peaks and dips, are left out.", "A reflectance is a flat surface's at normal incidence, and the colour is that of its mirror reflection in daylight. They and ε are means over polarisations. The film is free-standing and has that mean ε, and the sunlight is AM1.5G. The sphere is far smaller than the wavelength, and a value for a range is a mean over photon energy.", "These are the figures of the magnetic order that is given, and can change much with that order. The plasma energy and colour can be far off if the moments are false.", "The lowest plasmon is taken as the first energy at which ε₁ rises through zero with an ε₂ under 2, or under 5 if that zero is sharp. The strongest peak of energy loss can lie far higher. Over 8 eV ε₁ often grazes zero, so the plasmon can be many eV wide, and another zero could have counted. Its energy hasn't been tested against measurement.", "The remaining notes are on the crystal's structure and ground state.", "r²SCAN can give a metal moments that are too large, or that the real one lacks, and can choose the wrong order."], "caution": "The crystal's structure or ground state is in some doubt; see the notes after the results.", "values": {"unscreened_plasma_energy_of_free_electrons_eV": 4.78, "least_unscreened_plasma_energy_over_polarisations_eV": 3.67, "polarisation_of_plasmon_and_onset": "across c", "lowest_plasmon_eV": 13.14, "interband_onset_eV": null, "reflectance_percent": {"450 nm": 54, "550 nm": 54, "633 nm": 56, "650 nm": 56}, "permittivity_at_633_nm": {"ε1": -2.1, "ε2": 20}, "interband_ε2": {"0.5 eV": 48, "0.75 eV": 33, "1 eV": 28, "1.25 eV": 25, "1.5 eV": 22, "2 eV": 19, "3 eV": 12, "5 eV": 4.9}, "plasmonic_quality_−ε1/ε2_at_633_nm": 0.1, "colour_CIELAB": {"L*": 78, "a*": 1, "b*": 1, "C*": 1}, "sunlight_absorbed_by_an_opaque_piece_percent": 41, "daylight_through_a_10_nm_film_percent": 25, "width_of_hyperbolic_range_eV": 0.0, "absorption_of_a_small_sphere_in_water_um2_per_um3": {"400 to 700 nm": 17, "700 to 1350 nm": 6.0}, "mean_interband_ε2_from_800_to_2500_nm": 29}, "structure": {"cell": {"a": 3.062, "c": 11.56}, "sites": [["Mn", "1a", 0, 0, 0], ["Rh", "1b", 0, 0, 0.5], ["Rh", "2g", 0, 0, 0.2443], ["Zn", "2h", 0.5, 0.5, 0.1308], ["Zn", "2h", 0.5, 0.5, 0.3756]], "relaxed_in": "r²SCAN", "starting_structure": "a calculated one from the Alexandria database"}, "ground_state": {"method": "r²SCAN", "program": "dft", "energy_above_hull_meV_per_atom": 52, "magnetic_order": "ferromagnetic", "kind_of_order_is_decided_in_this_method": false}, "notes_on_the_results": {"notes": ["The free electrons' plasma energy is 4.78 eV (5.3 across c and 3.7 along c). The plasmon is given for light polarised across c, where the crystal conducts best. That polarisation's ε₁ first rises through zero at 4.52 eV, but with an ε₂ of 5.4 that is too damped to count as a plasmon. The lowest zero that is sharp, or has little loss, is the plasmon at 13.14 eV.", "Up to 8 eV, the mean ε₂ of the transitions between bands has a local peak of 6.8 at 5.6 eV. For light polarised across c, the ε₂ of the transitions between bands is already over 1 at 0.3 eV, the lowest energy that is looked at, so no onset is given. A clear window, in which it stays under 1 just above the plasmon, is looked for only where the plasmon lies under 5 eV.", "Between 0.5 and 5 eV, a small sphere of it in water absorbs with its most prominent peak at 4.56 eV, where its cross-section for each volume is 67 μm² per μm³ and ε is −1.2 + 5.4i for the polarisation that absorbs most. The sphere's plasmon needs ε₁ near −3.5 and a small ε₂.", "From 4.52 eV to 4.90 eV, ε₁ is negative for one polarisation and positive for another, and that is the widest of several such stretches. But to count as hyperbolic it has to be larger in size than ε₂ in both, and no such range is 0.05 eV wide. Within that stretch it comes nearest at 4.74 eV, where ε is 0.69 + 5.0i across c and −0.68 + 5.0i along c.", "The remaining notes are on the crystal's structure and ground state.", "The magnetic order is undecided, since the lowest states are too close to rank with confidence."]}, "run_times": {"this_property": ["r²SCAN single point with independent-particle optics (8 atoms, 1,024 k-points, 116 bands, k·p interpolation between the k-points, spin-polarised): 4.0 min on 4 vCPUs (AMD EPYC)."]}}